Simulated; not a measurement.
{"formula": "Li5Co3O8", "space_group": "P1", "property": "refractive index and optical absorption", "method": {"name": "r²SCAN+U by independent particles, moved to HSE06's gap, without excitons, local fields, phonons or spin–orbit coupling", "program": "dft", "known_error": "We have no test on magnets, and in our tests on 54 other crystals with direct gaps over 1.2 eV, it missed the refractive index measured below the gap by 3% on average."}, "notes": ["In a magnet one shift for all transitions is crude, and those within an ion's own shell, which colour many such crystals, are missing.", "The onsets share the error of HSE06's gap. In our tests on 44 magnetic insulators of 3d metals, HSE06 missed the measured gap, mostly an edge of absorption, by 0.7 eV on average, and was usually too wide.", "The remaining notes are on the crystal's structure and ground state.", "The crystal's structure is within 0.1 Å of space group P-1.", "In our tests on oxides, the gap in r²SCAN with a U missed measured ones by 0.5 eV on average, and was about as often too wide as too narrow.", "r²SCAN+U can choose the wrong magnetic order, or give one to a crystal that really has none.", "With a U, an order of the d orbitals can distort a crystal far more than it really does."], "structure": {"cell": {"a": 4.852, "b": 4.936, "c": 5.618, "alpha": 73.03, "beta": 89.75, "gamma": 80.9}, "sites": [["Li", "1a", 0, 0, 0], ["Li", "1a", 0.009, 0.9885, 0.5148], ["Li", "1a", 0.2544, 0.4914, 0.8805], ["Li", "1a", 0.4884, 0.9967, 0.765], ["Li", "1a", 0.5001, 0.9996, 0.2501], ["Co", "1a", 0.2495, 0.4974, 0.3845], ["Co", "1a", 0.7488, 0.4953, 0.6343], ["Co", "1a", 0.7536, 0.4972, 0.1272], ["O", "1a", 0.1039, 0.2785, 0.204], ["O", "1a", 0.116, 0.2716, 0.672], ["O", "1a", 0.3839, 0.7176, 0.5582], ["O", "1a", 0.3888, 0.7152, 0.0911], ["O", "1a", 0.6188, 0.2792, 0.4336], ["O", "1a", 0.6428, 0.2661, 0.9433], ["O", "1a", 0.8511, 0.7202, 0.8315], ["O", "1a", 0.8853, 0.7175, 0.3268]], "relaxed_in": "r²SCAN+U (U = 2.3 eV on Co)", "starting_structure": "a calculated one from the Alexandria database"}, "values": {"refractive_index_at_long_wavelengths": 2.43, "electronic_permittivity": 5.92, "refractive_index_at_589_nm": 2.67, "refractive_index_at_589_nm_by_polarisation": {"at 21° from b": 2.42, "at 39° from a": 2.73, "at 40° from c": 2.84}, "birefringence_at_long_wavelengths": 0.286, "birefringence_at_589_nm": 0.414, "abbe_number": null, "onset_of_direct_absorption_at_1_per_μm_eV": 2.53, "onset_above_band_gap_eV": 0.04, "onset_of_direct_absorption_at_10_per_μm_eV": 2.56, "direct_absorption_at_589_nm_per_μm": 0, "efficiency_of_an_ideal_solar_cell_0.5_μm_thick_by_direct_absorption_percent": 11.6}, "ground_state": {"method": "r²SCAN+U", "program": "dft", "energy_above_hull_meV_per_atom": 7, "magnetic_order": "antiferromagnetic"}, "notes_on_the_results": {"notes": ["Every transition is moved up by 1.13 eV, which makes the least direct gap 2.53 eV, as in HSE06. The band gap in HSE06 is 2.49 eV, and without phonons nothing is absorbed between the two.", "The transition across r²SCAN+U's least direct gap is weak: its Kane energy 2|p|²/m is 0.02 eV, as a mean over polarisations. No transition at that point up to 3.0 eV higher has a mean Kane energy of 1 eV. But absorption is strong just above that gap, so the transition across the least direct gap doesn't describe the edge.", "Some polarisation reaches 1 per μm at 2.53 eV, and at 2.72 eV all of them do, a spread of 0.19 eV. The first polarisation lies at 45° from c and the last at 52° from c, 79° apart.", "Up to 10 eV, the mean ε₂, smoothed by 0.1 eV, has a peak of 7.7 at 4.8 eV.", "The mean index rises by 0.4984 from 656 to 486 nm, for an Abbe number of 3.4, which doesn't count, since the crystal absorbs at or near those wavelengths.", "Sunlight (AM1.5G) offers 6.3 mA/cm² above the band gap of 2.49 eV, of which a film 500 nm thick on a mirror, with no reflection at its front, absorbs 5.8. With only the radiative loss of a perfect absorber with that gap, a film's efficiency would be 11.6%.", "The remaining notes are on the crystal's structure and ground state.", "The crystal's relaxation began in space group P-1 with 16 atoms in the primitive cell, and didn't keep that symmetry."]}, "run_times": {"this_property": ["HSE06 single point with band energies (32 atoms, 36 k-points, bands at 6 k-points, spin-polarised): 2.5 min on 16 vCPUs (AMD EPYC).", "r²SCAN+U single point with independent-particle optics (32 atoms, 168 k-points, 84-point k-mesh for the optics, 213 bands, k·p interpolation between the k-points, spin-polarised): 1.7 min on 16 vCPUs (AMD EPYC).", "r²SCAN+U single point with independent-particle optics (32 atoms, 168 k-points, 1 k-point for the optics, 68 empty bands, spin-polarised): 5.2 min on 16 vCPUs (Intel Xeon).", "Together these used 2.5 vCPU-hours."]}}